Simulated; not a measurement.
{"formula": "CsCaTiBr6", "space_group": "C2", "property": "electric field gradients and quadrupole couplings", "method": {"name": "r²SCAN+U+rVV10 (U = 1.4 eV on Ti)", "program": "dft", "known_error": "In our tests on 74 crystals, none a known magnet or with a U, 83 quadrupole couplings lay typically 10% from the measured ones, but small ones can be far off, and in four salts with nearly degenerate d orbitals Fe's Mössbauer splittings were mostly 1.6 to 3 times too large."}, "notes": ["The gradients are for atoms at rest. Vzz is the tensor's principal value of largest size. A coupling is the size of eQVzz/h, for the isotope's tabulated quadrupole moment Q (Stone, IAEA, INDC(NDS)-0833, 2021). A site's number counts its element's sites in the structure's order.", "The gradients are those of the magnetic state, whose order, uneven filling of the orbitals or slight distortion can give a site a gradient or an asymmetry that the structure's symmetry forbids. Where it makes a site's atoms differ, the largest is given. An NQR line leaves out the hyperfine field of that order, which would split it.", "The remaining notes are on the crystal's structure and ground state.", "The crystal's structure is within 0.1 Å of space group P312.", "In our tests on five chlorides and bromides, the gap in r²SCAN with a U was up to 1.5 eV too narrow.", "r²SCAN+U+rVV10 can choose the wrong magnetic order, or give one to a crystal that really has none.", "A U can give moments to a compound with one d electron that really has none, as it does the metal SrVO₃, and VO₂, whose ions really pair.", "With a U, an order of the d orbitals can distort a crystal far more than it really does."], "caution": "The crystal's structure or ground state is in some doubt; see the notes after the results.", "structure": {"cell": {"a": 7.116, "b": 12.206, "c": 7.987, "beta": 90.39}, "sites": [["Cs", "2a", 0, 0, 0], ["Ca", "2b", 0, 0.6682, 0.5], ["Ti", "2b", 0, 0.3324, 0.5], ["Br", "4c", 0.1369, 0.4863, 0.6924], ["Br", "4c", 0.1623, 0.1903, 0.6933], ["Br", "4c", 0.2033, 0.8263, 0.6932]], "relaxed_in": "r²SCAN+U+rVV10 (U = 1.4 eV on Ti)", "starting_structure": "a calculated one from the Alexandria database"}, "values": {"sites": {"Cs": {"Vzz_1e21_V_per_m2": -5.46, "asymmetry": 0.06, "isotope": "133Cs", "quadrupole_coupling_size_MHz": 0.453, "highest_NQR_line_MHz": 0.097}, "Ca": {"Vzz_1e21_V_per_m2": 0.71, "asymmetry": 0.17, "isotope": "43Ca", "quadrupole_coupling_size_MHz": 0.701, "highest_NQR_line_MHz": 0.15}, "Ti": {"Vzz_1e21_V_per_m2": 8.52, "asymmetry": 0.06, "isotope": "49Ti", "quadrupole_coupling_size_MHz": 50.9, "highest_NQR_line_MHz": 10.9}, "Br1": {"Vzz_1e21_V_per_m2": 15.8, "asymmetry": 0.67, "Vzz_axis": "towards a neighbouring Ti", "isotope": "79Br", "quadrupole_coupling_size_MHz": 118, "highest_NQR_line_MHz": 63.3}, "Br2": {"Vzz_1e21_V_per_m2": 15.3, "asymmetry": 0.45, "Vzz_axis": "towards a neighbouring Ti", "isotope": "79Br", "quadrupole_coupling_size_MHz": 114, "highest_NQR_line_MHz": 59.1}, "Br3": {"Vzz_1e21_V_per_m2": 15.1, "asymmetry": 0.64, "Vzz_axis": "towards a neighbouring Ti", "isotope": "79Br", "quadrupole_coupling_size_MHz": 113, "highest_NQR_line_MHz": 60.0}}}, "ground_state": {"method": "r²SCAN+U+rVV10", "program": "dft", "energy_above_hull_meV_per_atom": 55, "magnetic_order": "ferromagnetic", "kind_of_order_is_decided_in_this_method": false}, "notes_on_the_results": {"notes": ["By Löwdin's projections, Br1's p orbital along the axis of Vzz holds 1.73 electrons, and the two across it 1.86 each on average; Br2's p orbital along the axis of Vzz holds 1.73 electrons, and the two across it 1.86 each on average; Br3's p orbital along the axis of Vzz holds 1.74 electrons, and the two across it 1.87 each on average. These counts move charge from anions to cations, so they compare only between sites with like neighbours, and to about 0.03 electron. In our tests an imbalance of under 0.2 electron followed the gradient poorly.", "The remaining notes are on the crystal's structure and ground state.", "The crystal's relaxation began in space group P312 with 9 atoms in the primitive cell, and didn't keep that symmetry.", "The magnetic order is undecided, since the lowest states are too close to rank with confidence. The spins lie 7.1 Å or more apart and hardly couple, so they would be paramagnetic at all but the lowest temperatures.", "The electrons with a U may settle in several states, and this is the lowest that a search found in this cell."]}, "run_times": {"this_property": ["r²SCAN+U+rVV10 single point with electric field gradients (9 atoms, 108 k-points, spin-polarised): 41 s on 16 vCPUs (Intel Xeon).", "r²SCAN+U+rVV10 single point (9 atoms, 108 k-points, spin-polarised): 54 s on 16 vCPUs (Intel Xeon).", "Together these used 25 vCPU-minutes."]}}